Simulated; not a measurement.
{"material": "Cu(111) on LiCl(001) (rock salt structure)", "family": "metal films on oxides and halides", "design": {"metal": "Cu(111)", "substrate": "LiCl(001)"}, "interface": "Cu(111) on LiCl(001) (rock salt structure)", "metal_structure": "fcc", "model": "A clean film on a clean face, at 0 K. It is strained to a common cell with at least six of its atoms to a layer, and never to a smaller one or a multiple of that, even where the two lattices match, so it usually meets the face at many different sites. The work of adhesion is the work to part them, or twice the metal's surface energy if that is less. The contact angle follows from it by the Young–Dupré equation.", "method": "r²SCAN+rVV10 with PAW, in the DFT code. The learned potential PET-MAD searched for the face's reconstruction and the film's placing, and DFT relaxed the lowest that it found, with the ceramic's lower half held and the film's outer layers rigid. There is no dipole correction. Each material's crystal, the ceramic's surface energy and the metal's were calculated once beforehand, and aren't among this design's timed runs. The crystals are from the DFT code, and a surface energy whose method isn't given above is from the DFT code.", "check_against_measurements": {"summary": "The work of adhesion was compared with published wetting, mostly read at second hand (Harding 1970, Ogino 1973, Li 1992, Gladkikh 2015, and others). Nearly all is of liquid drops, whose works were divided by 0.78, the median ratio of the liquids' measured tensions to the calculated surface energies. On 46 pairs, changes were 0.73 J/m² off, against 0.84 for predicting none, but changes of substrate alone were no better than predicting none, and Fe, Co and Ni on silica came out about 1 J/m² too low. So the least change is supported only for a change of metal. A single contact angle, fitted to all pairs, does better, at 0.60. Pairs that reacted in the laboratory were left out, though some are allowed here, such as Ti on MgO. The angle was not scored, and the height and the barrier are unchecked. Three pairs that were found later, on Y₂O₃ and BaTiO₃, were missed by 0.4 to 0.6 J/m², and leave those figures nearly as they are. Only 16 of the listed crystals were compared, so the rest are unchecked, as are films of Sb, Bi and compounds.", "properties": {"work of adhesion": {"bar": "missed, with an error in a change of 0.73 J/m² where at most 0.45 was allowed, and 73% of signs right where 80% were needed", "least_change_taken_as_resolved": "0.8 J/m²"}}, "failed": {"a work of adhesion's change between two substrates": "an error in a change of 0.68 J/m², against a bar of 0.45 and 0.60 for predicting no change"}}, "work_of_adhesion_J_per_m2": 0.37, "work_to_part_J_per_m2": 0.37, "work_to_part_before_sides_relax_J_per_m2": 0.39, "work_to_part_by_PET_MAD_J_per_m2": 0.15, "given_back_as_sides_relax_J_per_m2": {"film": 0.01, "ceramic": 0.01}, "contact_angle_degrees": 143, "metal_surface_energy_J_per_m2": 1.85, "ceramic_surface_energy_mean_of_both_faces_J_per_m2": 0.29, "first_layer_above_highest_ceramic_atom_angstrom": 3.02, "first_layer_to_nearest_ceramic_atom": {"Cu–Cl": {"least_angstrom": 2.98, "mean_angstrom": 3.35, "film_atoms": 12, "film_atoms_near_the_least": 5, "near_means_within_angstrom": 0.35}, "Cu–Li": {"least_angstrom": 3.18, "mean_angstrom": 3.42, "film_atoms": 12, "film_atoms_near_the_least": 10, "near_means_within_angstrom": 0.35}}, "in_the_top_angstrom_of_a_cell_of_the_bare_face": "1 Cl and 1 Li", "area_angstrom2": 64.5, "film_principal_strains": [0.0087, -0.0293], "angle_as_laid_between_film_shortest_in_plane_bond_and_face_shortest_repeat_degrees": 14.0, "k_mesh": [5, 2, 1], "electron_barrier_with_HSE06_edges_eV": 4.12, "ceramic_HSE06_gap_on_its_mesh_eV": 7.9, "barrier_range_over_the_middle_atoms_eV": 0.14, "barrier_definition": "The bulk's HSE06 conduction edge, lined up on the electrostatic potential at the slab's middle atoms, less the slab's r²SCAN+rVV10 Fermi level. The range is the span of those atoms' line-ups. That span is between single sites of a thin, relaxed slab, and isn't the mean's error. In 173 test designs the innermost atoms alone moved the mean by at most about 0.25 eV.", "crystals": ["LiCl is indexed in Fm-3m, with a = 5.080 Å, as DFT relaxed it. It started from the Crystallography Open Database's entry 1010326, which PET-MAD relaxed first."], "structure_relaxed_by_PET_MAD": {"cell_angstrom": [[3.592, 3.592, 0.0], [-7.184, 10.776, 0.0], [0.0, 0.0, 27.932]], "elements": ["Cl", "Cl", "Cl", "Cl", "Cl", "Li", "Li", "Li", "Li", "Li", "Cl", "Cl", "Cl", "Cl", "Cl", "Li", "Li", "Li", "Li", "Li", "Cl", "Cl", "Cl", "Cl", "Cl", "Li", "Li", "Li", "Li", "Li", "Cl", "Cl", "Cl", "Cl", "Cl", "Li", "Li", "Li", "Li", "Li", "Cu", "Cu", "Cu", "Cu", "Cu", "Cu", "Cu", "Cu", "Cu", "Cu", "Cu", "Cu", "Cu", "Cu", "Cu", "Cu", "Cu", "Cu", "Cu", "Cu", "Cu", "Cu", "Cu", "Cu", "Cu", "Cu", "Cu", "Cu", "Cu", "Cu", "Cu", "Cu", "Cu", "Cu", "Cu", "Cu", "Cu", "Cu", "Cu", "Cu", "Cu", "Cu", "Cu", "Cu", "Cu", "Cu", "Cu", "Cu"], "positions_angstrom": [[-1.797, 8.977, 5.5], [-5.389, 8.977, 5.5], [-5.389, 12.569, 5.5], [1.795, 5.385, 5.5], [-1.797, 5.385, 5.5], [-3.594, 7.181, 5.667], [-3.594, 10.773, 5.667], [-3.594, 14.365, 5.667], [-0.002, 3.589, 5.667], [-0.002, 7.181, 5.667], [-3.592, 7.184, 8.105], [-3.592, 10.776, 8.105], [0.0, 0.0, 8.105], [-0.0, 3.592, 8.105], [-0.0, 7.184, 8.105], [-1.796, 8.98, 8.105], [-5.388, 8.98, 8.105], [1.796, 1.796, 8.105], [1.796, 5.388, 8.105], [-1.796, 5.388, 8.105], [-1.798, 8.984, 10.729], [-5.388, 8.978, 10.728], [1.805, 1.79, 10.729], [1.812, 5.373, 10.71], [-1.806, 5.398, 10.709], [-3.596, 7.192, 10.616], [-3.595, 10.777, 10.658], [0.005, -0.001, 10.609], [-0.0, 3.594, 10.648], [0.001, 7.185, 10.645], [-3.597, 7.197, 13.396], [-3.592, 10.771, 13.308], [3.616, 3.578, 13.409], [0.007, 3.589, 13.262], [0.01, 7.177, 13.264], [-1.785, 8.967, 13.193], [-5.374, 8.981, 13.202], [1.792, 1.799, 13.194], [1.793, 5.401, 13.176], [-1.774, 5.372, 13.171], [-3.837, 16.603, 16.266], [-3.242, 14.204, 16.131], [-9.822, 22.582, 16.274], [-7.426, 21.981, 16.15], [-6.827, 19.582, 16.278], [-6.225, 17.19, 16.26], [-2.047, 18.395, 16.274], [-1.444, 16.0, 16.304], [-8.022, 24.383, 16.248], [-5.624, 23.772, 16.303], [-5.026, 21.385, 16.269], [-4.439, 18.996, 16.271], [-3.394, 17.951, 18.332], [-2.808, 15.55, 18.302], [-9.394, 23.956, 18.29], [-7.002, 23.335, 18.302], [-6.398, 20.958, 18.305], [-5.792, 18.555, 18.324], [-5.196, 16.163, 18.316], [-0.99, 17.363, 18.307], [-7.583, 25.731, 18.332], [-8.775, 21.557, 18.309], [-4.594, 22.743, 18.332], [-3.998, 20.349, 18.324], [-2.957, 19.312, 20.377], [-2.359, 16.917, 20.377], [-1.76, 14.522, 20.377], [-6.549, 24.7, 20.377], [-5.951, 22.305, 20.377], [-5.352, 19.91, 20.377], [-4.753, 17.516, 20.377], [-4.155, 15.121, 20.377], [-3.556, 12.726, 20.377], [-8.345, 22.904, 20.377], [-7.747, 20.509, 20.377], [-7.148, 18.114, 20.377], [-3.756, 16.518, 22.432], [-3.157, 14.123, 22.432], [-9.742, 22.504, 22.432], [-7.348, 21.906, 22.432], [-6.749, 19.511, 22.432], [-6.15, 17.116, 22.432], [-1.96, 18.314, 22.432], [-1.361, 15.919, 22.432], [-7.946, 24.3, 22.432], [-5.552, 23.702, 22.432], [-4.953, 21.307, 22.432], [-4.354, 18.912, 22.432]]}, "structure_relaxed_by_DFT": {"cell_angstrom": [[3.592, 3.592, 0.0], [-7.184, 10.776, 0.0], [0.0, 0.0, 27.932]], "elements": ["Cl", "Cl", "Cl", "Cl", "Cl", "Li", "Li", "Li", "Li", "Li", "Cl", "Cl", "Cl", "Cl", "Cl", "Li", "Li", "Li", "Li", "Li", "Cl", "Cl", "Cl", "Cl", "Cl", "Li", "Li", "Li", "Li", "Li", "Cl", "Cl", "Cl", "Cl", "Cl", "Li", "Li", "Li", "Li", "Li", "Cu", "Cu", "Cu", "Cu", "Cu", "Cu", "Cu", "Cu", "Cu", "Cu", "Cu", "Cu", "Cu", "Cu", "Cu", "Cu", "Cu", "Cu", "Cu", "Cu", "Cu", "Cu", "Cu", "Cu", "Cu", "Cu", "Cu", "Cu", "Cu", "Cu", "Cu", "Cu", "Cu", "Cu", "Cu", "Cu", "Cu", "Cu", "Cu", "Cu", "Cu", "Cu", "Cu", "Cu", "Cu", "Cu", "Cu", "Cu"], "positions_angstrom": [[-1.797, 8.977, 5.5], [-5.389, 8.977, 5.5], [-5.389, 12.569, 5.5], [1.795, 5.385, 5.5], [-1.797, 5.385, 5.5], [-3.594, 7.181, 5.667], [-3.594, 10.773, 5.667], [-3.594, 14.365, 5.667], [-0.002, 3.589, 5.667], [-0.002, 7.181, 5.667], [-3.592, 7.184, 8.105], [-3.592, 10.776, 8.105], [0.0, 0.0, 8.105], [0.0, 3.592, 8.105], [0.0, 7.184, 8.105], [-1.796, 8.98, 8.105], [-5.388, 8.98, 8.105], [1.796, 1.796, 8.105], [1.796, 5.388, 8.105], [-1.796, 5.388, 8.105], [-1.797, 8.982, 10.652], [-5.389, 8.98, 10.655], [1.797, 1.796, 10.652], [1.799, 5.385, 10.652], [-1.799, 5.391, 10.651], [-3.594, 7.187, 10.661], [-3.592, 10.776, 10.669], [0.002, -0.001, 10.661], [-0.002, 3.594, 10.665], [0.002, 7.182, 10.664], [-3.596, 7.19, 13.223], [-3.593, 10.776, 13.214], [3.596, 3.589, 13.225], [-0.0, 3.593, 13.204], [0.0, 7.183, 13.2], [-1.794, 8.976, 13.13], [-5.386, 8.983, 13.15], [1.791, 1.798, 13.128], [1.795, 5.391, 13.144], [-1.795, 5.388, 13.141], [-3.827, 16.586, 16.241], [-3.227, 14.19, 16.18], [-9.812, 22.572, 16.249], [-7.417, 21.972, 16.185], [-6.818, 19.576, 16.251], [-6.217, 17.181, 16.241], [-2.031, 18.384, 16.251], [-1.433, 15.988, 16.284], [-8.015, 24.368, 16.231], [-5.619, 23.766, 16.282], [-5.02, 21.375, 16.243], [-4.427, 18.983, 16.248], [-3.394, 17.947, 18.298], [-2.802, 15.548, 18.289], [-9.386, 23.943, 18.279], [-6.994, 23.332, 18.288], [-6.392, 20.947, 18.286], [-5.789, 18.547, 18.295], [-5.192, 16.155, 18.292], [-0.994, 17.355, 18.292], [-7.582, 25.725, 18.301], [-8.776, 21.546, 18.292], [-4.59, 22.735, 18.301], [-3.994, 20.344, 18.295], [-2.965, 19.32, 20.343], [-2.366, 16.926, 20.343], [-1.768, 14.531, 20.343], [-6.557, 24.708, 20.343], [-5.958, 22.314, 20.343], [-5.36, 19.919, 20.343], [-4.761, 17.524, 20.343], [-4.162, 15.13, 20.343], [-3.564, 12.735, 20.343], [-8.353, 22.912, 20.343], [-7.754, 20.518, 20.343], [-7.156, 18.123, 20.343], [-3.763, 16.526, 22.399], [-3.165, 14.132, 22.399], [-9.75, 22.513, 22.399], [-7.355, 21.914, 22.399], [-6.757, 19.52, 22.399], [-6.158, 17.125, 22.399], [-1.967, 18.322, 22.399], [-1.369, 15.928, 22.399], [-7.954, 24.309, 22.399], [-5.559, 23.71, 22.399], [-4.961, 21.316, 22.399], [-4.362, 18.921, 22.399]]}, "run_times": ["search of a film's placings with PET-MAD (88 atoms): 48 s on 16 vCPUs (AMD EPYC).", "r²SCAN+rVV10 relaxation of a slab, 5 runs (40 to 88 atoms): 34 to 123 s each on 16 vCPUs (AMD EPYC, Intel Xeon).", "r²SCAN+rVV10 relaxation of a joined cell (88 atoms): 572 s on 16 vCPUs (Intel Xeon).", "r²SCAN+rVV10 relaxation of a bare slab, 2 runs (40 atoms): 52 to 83 s each on 16 vCPUs (Intel Xeon).", "r²SCAN+rVV10 relaxation of a bare film in the DFT code, 2 runs (48 atoms): 126 to 174 s each on 16 vCPUs (Intel Xeon).", "r²SCAN+rVV10 single point of a crystal (2 atoms): 4 s on 16 vCPUs (Intel Xeon).", "HSE06 single point of a crystal (2 atoms): 7 s on 16 vCPUs (Intel Xeon).", "r²SCAN+rVV10 single point of a joined cell (88 atoms): 60 s on 16 vCPUs (Intel Xeon)."]}